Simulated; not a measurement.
{"formula": "Ta2NiSe7", "space_group": "C2/m", "property": "band gap", "method": {"name": "HSE06, without phonons or spin–orbit coupling, but for the values that name the coupling", "program": "dft", "known_error": "In our tests HSE06 closed several narrow gaps, of up to 0.3 eV, and an optical one of 0.75 eV. A zero can also be false where the real crystal has a lower symmetry."}, "notes": ["The calculation keeps the crystal's symmetry, so it could miss a gap that needs orbitals or charges to order, or atoms to pair."], "structure": {"cell": {"a": 13.997, "b": 3.495, "c": 18.633, "beta": 108.59}, "sites": [["Ni", "4i", 0.1896, 0, 0.2112], ["Ta", "4i", 0.2723, 0, 0.9106], ["Ta", "4i", 0.3477, 0, 0.6012], ["Se", "4i", 0.0223, 0, 0.4178], ["Se", "4i", 0.0668, 0, 0.2943], ["Se", "4i", 0.1353, 0, 0.9879], ["Se", "4i", 0.2394, 0, 0.7004], ["Se", "4i", 0.3002, 0, 0.4465], ["Se", "4i", 0.3429, 0, 0.1727], ["Se", "4i", 0.4161, 0, 0.8607]], "relaxed_in": "r²SCAN+rVV10", "starting_structure": "a calculated one from the Materials Project"}, "values": {"band_gap_eV": 0.0, "band_gap_with_spin_orbit_eV": 0.0}, "ground_state": {"method": "r²SCAN+rVV10", "program": "dft", "energy_above_hull_meV_per_atom": 10, "band_gap_eV": 0.0, "band_gap_with_spin_orbit_eV": 0.0, "magnetic_order": "none"}, "notes_on_the_results": {"notes": ["The valence and conduction bands overlap, by at least 0.30 eV.", "When HSE06 is made self-consistent with spin–orbit coupling, any gap is still under 0.05 eV."]}, "run_times": {"this_property": ["HSE06 single point with band energies (20 atoms, 48 k-points, bands at 7 k-points): 8.2 min on 32 vCPUs (AMD EPYC).", "HSE06 single point (20 atoms, 48 k-points): 5.6 min on 32 vCPUs (AMD EPYC).", "HSE06+SOC single point with band energies (20 atoms, 48 k-points, bands at 4 k-points): 36 min on 8 vCPUs (AMD EPYC).", "Together these used 12 vCPU-hours."]}}